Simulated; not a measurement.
{"formula": "GeSeS", "space_group": "P2_1/c", "property": "point defect", "of": {"defect": "Dy on Ge's site"}, "method": {"name": "HSE06 supercell at one k-point, with the atoms held where r²SCAN+rVV10 left them after a search in PBEsol, and corrected for its size, with the 4f electrons of Dy held in the core, as many as Dy³⁺ has", "program": "VASP 6.6.1, with our DFT code for the band gap and the permittivities, and pydefect 0.10.1 for the correction", "known_error": "This sort of defect wasn't checked systematically, but donors' levels deeper than 0.1 eV were 0.3 eV from measured ones on average, and anion vacancies' 0.5 eV; any level at which the 4f shell of Dy gains or loses an electron is missing, and so is any charge that needs one; it binds localised holes less deeply than our study in r²SCAN, by up to 2 eV in the widest gaps."}, "notes": ["Charges from +3 to −1 were calculated, in a supercell of 48 atoms whose images lie 11.5 Å apart. There, at one mean-value k-point, away from Γ, VASP relaxed 18 defect structures with PBEsol, and then, with r²SCAN+rVV10, the best at each charge that the defect held. A relaxation stops, often at its first step in the second functional, once it is predicted to gain under 4 meV more in the first or 8 meV in the second, and that gain is counted. One that runs out of steps may have up to 50 meV left. The size correction (after Kumagai and Oba) uses a static permittivity of 5.7 to 8.2 by axis.", "VASP then ran HSE06 on six of the defect's structures and on the perfect cell, with the atoms held. Those are the states that were stable in r²SCAN or might become so, and the hybrid hasn't tested any other charge. The valence-band top is the perfect cell's highest level, moved by r²SCAN's step from its k-point to the true top, and the gap of 2.6 eV is HSE06's by our DFT code.", "The remaining notes are on the crystal's structure and ground state.", "The gap in r²SCAN+rVV10 is typically 20 to 30% too narrow, by our tests."], "caution": "Some of these results are doubtful; see the notes after them.", "values": {"host_band_gap_eV": 2.61, "stable_charges": [3, 1, -1], "further_charges_may_be_stable": true, "transition_levels": [{"charges": "+3/+1", "above_valence_band_eV": 0.08, "below_conduction_band_eV": 2.53}, {"charges": "+1/-1", "above_valence_band_eV": 1.01, "below_conduction_band_eV": 1.6}]}, "structure": {"cell": {"a": 6.207, "b": 8.434, "c": 5.989, "beta": 99.86}, "sites": [["Ge", "4e", 0.1269, 0.1388, 0.1275], ["Se", "4e", 0.2529, 0.6076, 0.5073], ["S", "4e", 0.2533, 0.1385, 0.4985]], "relaxed_in": "r²SCAN+rVV10", "starting_structure": "a calculated one, made by putting other elements into a structure from the Materials Project or the Crystallography Open Database and relaxing it with the learned potential PET-OMat"}, "ground_state": {"method": "r²SCAN+rVV10", "program": "our DFT code", "energy_above_hull_meV_per_atom": 7, "magnetic_order": "none"}, "notes_on_the_results": {"notes": ["As the Fermi level rises through the gap, the defect's charge goes from +3 to +1, then −1. (+3/+1) lies 0.08 eV above the valence-band top and 2.53 eV below the conduction-band bottom. It takes more than one electron at once, but there the charge +2 lies 0.01 eV higher, so near that a negative U isn't shown. (+1/−1) lies 1.01 eV above the valence-band top and 1.60 eV below the conduction-band bottom. It takes more than one electron at once (negative U), and there the charge 0 lies 0.27 eV higher.", "Counting from the valence-band top, the study from r²SCAN+rVV10's energies, in the same gap, has (+3/+1) unsettled at 0.01 eV; (+1/0) at 0.85 eV; (0/−1) at 0.89 eV. That study's energy at a charge of 0 isn't plain r²SCAN's, whose self-interaction tends to spread a carrier. The trapped hole's energy is taken from its orbital, as calculated in the same structure without that carrier.", "At a charge of −1, it has 3 S at 2.61 to 3.23 Å and 3 Se at 2.73 to 3.25 Å, where Ge had 2 S at 2.23 Å and 2 Se at 2.37 Å, and lies 0.8 Å off the site, and one S atom has moved 0.7 Å away from the defect's site. At a charge of +1, it has 3 S at 2.61 to 2.91 Å and 3 Se at 2.72 to 3.12 Å, where Ge had 2 S at 2.23 Å and 2 Se at 2.37 Å, and lies 2.0 Å off the site, and one S atom has moved 1.0 Å towards the defect's site, and one S and one Se have formed a bond of 2.25 Å. At a charge of +3, it has 3 S at 2.57 to 2.96 Å and 3 Se at 2.81 to 3.26 Å, where Ge had 2 S at 2.23 Å and 2 Se at 2.37 Å, and lies 2.5 Å off the site, and one S atom has moved 1.9 Å off its site, and one S and one Se have formed a bond of 2.23 Å.", "With self-interaction taken out, the study in r²SCAN traps a hole 0.89 eV from the valence-band top, at a charge of 0. Methods can differ by half an eV or more on such a carrier, even on one structure.", "At a charge of 0 and −1 at least one starting structure didn't settle, or rearranged the whole cell, and is left out. The 4f electrons of Dy are held in the core, so any band edge, level or trapping that they would bring is left out. That near the valence-band top, and at so high a charge, (+3/+1) may not lie in the gap at all, given the error of the correction for the cell's size.", "At a charge of +1 and +3 it has moved so far that it is really an interstitial beside a vacancy. This Dy has no valence electron left to give once the defect's charge is −1, so at +1 and +3 the further holes are on the host's atoms. Only the nearest neighbours are listed, so longer bonds may be left out.", "HSE06 often makes so wide a gap too narrow, by a few tenths of an eV or, in the widest, by over 2 eV, so levels may lie further from one edge or both than is given, and one just inside the true gap may be missed."]}, "run_times": {"this_property": ["Our DFT code, r²SCAN single point, 2 runs (12 atoms): 9 s (36 k-points) and 17 s (126 k-points) on 4 vCPUs (AMD EPYC).", "Our DFT code, r²SCAN single point with band energies, 2 runs (12 atoms, 36 k-points): 8 s (bands at 56 k-points) and 12 s (bands at 95 k-points) on 16 vCPUs (AMD EPYC).", "Our DFT code, r²SCAN single point with band energies, 3 runs (12 atoms): from 13 s (36 k-points, bands at 30 k-points) to 17 s (60 k-points, bands at 4 k-points) on 4 vCPUs (AMD EPYC), summing to 46 s.", "Our DFT code, HSE06 single point with band energies (12 atoms, 45 k-points, bands at 6 k-points): 2.6 min on 16 vCPUs (AMD EPYC).", "Our DFT code, r²SCAN DFPT Γ-point phonons, permittivity and Born charges with their ground state (12 atoms, 60 k-points, further k-points of its own for the field's response): 53 s on 16 vCPUs (AMD EPYC).", "pydefect, finite-size charge corrections, 33 runs: 2 to 3 s each on 4 vCPUs (AMD EPYC), summing to 71 s.", "Its runs, timed or not, include those on the perfect crystal, and the semilocal search for the defect's structures."]}}